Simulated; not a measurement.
{"formula": "Ba9Sn3N2", "space_group": "P-3m1", "property": "surface energy and work function", "of": {"face": "(1 0 -1 1)", "termination": "half a plane of Ba6N2, with Ba at 2.61 Å beneath it as cut"}, "method": {"name": "r²SCAN on a slab", "program": "dft", "known_error": "In our r²SCAN tests, work functions were 0.2 eV too low on average and up to 0.7 (37 faces of 16 crystals), and five elements' mean surface energies within 21% of measurement; compounds' are untested."}, "notes": ["The surface stress is rough: in our test on one face of a metal, it went from 0.8 to 1.9 N/m with the mesh and the thickness.", "The cut leaves half of one plane on each side, and a face that ends in a whole plane can have very different values.", "The cut breaks 13.0 Ba–Sn (3.91 to 3.94 Å) and 4.3 Ba–N (2.87 Å) bonds per nm², for the two new faces together.", "The slab is bare and stoichiometric. A learned potential (PET-OMat) chose its cut and starting positions, from which r²SCAN relaxed it. A reconstruction may have been missed, and no other thickness was tried.", "The values leave out spin–orbit coupling."], "caution": "Some of these results are doubtful; see the notes after them.", "values": {"surface_energy_J_per_m2": 0.48, "work_function_eV": 2.06, "tensile_surface_stress_averaged_over_directions_N_per_m": 0.4, "outer_atoms_move_out_from_slab_middle_A": {"N": -0.3, "Ba": {"least": -0.35, "greatest": 0.37}}}, "structure": {"cell": {"a": 7.828, "c": 9.646}, "sites": [["Ba", "3e", 0.5, 0, 0], ["Ba", "6i", 0.1748, 0.8252, 0.3229], ["Sn", "1a", 0, 0, 0], ["Sn", "2d", "1/3", "2/3", 0.665], ["N", "2d", "1/3", "2/3", 0.1831]], "relaxed_in": "r²SCAN", "starting_structure": "a calculated one from the Alexandria database", "slab": {"atoms": 28, "thickness_A": 11.1, "surface_cell": {"a": 7.83, "b": 12.42, "gamma": 71.6}}}, "ground_state": {"method": "r²SCAN", "program": "dft", "energy_above_hull_meV_per_atom": 0, "magnetic_order": "none"}, "notes_on_the_results": {"notes": ["Those differ slightly, which adds to the error of any difference between the runs, and can by itself fail a check.", "Relaxing moves Ba atoms by up to 1.9 Å, so the values are of a face that has rearranged, and may no longer end as it was cut.", "The remaining notes are on the crystal's structure and ground state.", "The ground state's bands, in r²SCAN, touch or overlap only slightly, and that functional can close a real gap."]}, "run_times": {"this_property": ["The learned potential PET-OMat, first guess at the structure, which DFT may not use (14 atoms): 11 s on 4 vCPUs (AMD EPYC).", "The learned potential PET-OMat, screening and relaxations of candidate slabs, 3 runs (at most 112 atoms): from 91 s (1 face) to 6.5 min (12 faces) on 16 vCPUs (Intel Xeon), summing to 10 min.", "r²SCAN relaxation in a fixed cell, 4 runs (cell with vacuum): from 11 s (28 atoms, 25 k-points, 5 steps) to 2.7 min (56 atoms, 10 k-points, 5 steps) on 16 vCPUs, summing to 5.8 min.", "r²SCAN single point, 7 runs: from 12 s (28 atoms, 49 k-points, cell with vacuum) to 2.1 min (56 atoms, 21 k-points, cell with vacuum) on 16 vCPUs, summing to 7.2 min.", "r²SCAN single point (28 atoms, 49 k-points, cell with vacuum): 1.9 min on 16 vCPUs (Intel Xeon).", "Together these used 6.7 vCPU-hours.", "These runs were for 4 cuts of its faces together."]}}